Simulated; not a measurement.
{"formula": "ScVO4", "space_group": "I4_1/amd", "property": "self-trapping of a carrier as a small polaron", "of": {"carrier": "hole"}, "method": {"name": "r²SCAN supercell at one k-point, searched from several distortions in PBEsol, with the carrier's self-interaction avoided by taking its energy from an orbital of the distorted, neutral cell and its forces from a run with a twentieth of it, and corrected for the cell's size", "program": "VASP 6.6.1, with our DFT code for the permittivities, and pydefect 0.10.1 for the correction", "known_error": "In 34 cases in oxides and halides, of which only three were free holes, it agreed with measurement on whether a carrier traps itself."}, "notes": ["The remaining notes are on the crystal's structure and ground state.", "In our tests on thirteen oxides of pentavalent V, the gap in r²SCAN was from 13% narrower than the measured one to 30% wider, and more often wider."], "caution": "Some of these results are doubtful; see the notes after them.", "structure": {"origin_choice": 2, "cell": {"a": 6.781, "c": 6.116}, "sites": [["Sc", "4a", 0, 0.75, 0.125], ["V", "4b", 0, 0.25, 0.375], ["O", "16h", 0, 0.0571, 0.197]], "relaxed_in": "r²SCAN", "starting_structure": "a measured one from the Crystallography Open Database"}, "values": {"trapping_energy_eV": null}, "ground_state": {"method": "r²SCAN", "program": "our DFT code", "energy_above_hull_meV_per_atom": 0, "magnetic_order": "none"}, "notes_on_the_results": {"notes": ["The supercell has 72 atoms, and its images lie 9.6 Å apart. In that cell, at one mean-value k-point, away from Γ, VASP relaxed three starting distortions with PBEsol, and then with r²SCAN the two lowest that stayed localised. In r²SCAN, at that k-point, the undistorted cell's highest filled orbital is 100% on O, counting only what lies within spheres about the atoms. The hole's level is the energy of the highest filled orbital of the distorted, neutral cell.", "The numbers below aren't settled, and the hole may not be trapped at all, since it is spread over many atoms, and bound only by the correction for the cell's size.", "The hole traps itself, and gains 0.23 eV over a free one at the valence-band top. Its level lies 0.73 eV above that edge, and the distortion costs 0.50 eV of that. In this small cell the hole is on the verge of spreading out, so these numbers are for the lowest-energy structure in which it stayed localised. The true polaron may be a little wider, with a slightly different energy, and its level's depth is less certain than usual.", "24% of its orbital is on one O, with 37% in all on three more O nearby. The first O's bond to V, of 1.71 Å, lengthens by 0.02 Å, and its 2 bonds to Sc, of 2.12 to 2.36 Å, lengthen by 0.07 Å.", "These energies already include pydefect's correction for the cell's small size, mostly for the ions' polarisation beyond it. It lowers the hole's energy by 0.31 eV and deepens its level by 0.59 eV, but those parts depend on the supercell, and only the totals belong to the crystal. The correction uses a high-frequency permittivity of 4.4 to 5.2 by axis, and a static permittivity of 13 to 28 by axis.", "Hopping barrier: not settled, since at a hop's midpoint the carrier spreads too far for this cell to show whether it is still bound."]}, "run_times": {"this_property": ["Our DFT code, r²SCAN single point (12 atoms, 4×4×4 k-mesh): 4 s on 4 vCPUs (Intel Xeon).", "Our DFT code, r²SCAN DFPT Γ-point phonons, permittivity and Born charges with their ground state (12 atoms, 4×4×4 k-mesh, further k-points of its own for the field's response): 4 s on one H100 GPU.", "pydefect, finite-size charge corrections, 10 runs: 2 to 6 s each on 4 vCPUs, summing to 38 s."]}}